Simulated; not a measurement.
{"formula": "Li3MnTeO6", "space_group": "C2", "property": "refractive index and optical absorption", "method": {"name": "r²SCAN+U by independent particles, moved to HSE06's gap, without excitons, local fields, phonons or spin–orbit coupling", "program": "dft", "known_error": "We have no test on magnets, and in our tests on 54 other crystals with direct gaps over 1.2 eV, it missed the refractive index measured below the gap by 3% on average."}, "notes": ["In a magnet one shift for all transitions is crude, and those within an ion's own shell, which colour many such crystals, are missing. If p, d or f levels of Te form a band edge, spin–orbit coupling mixes them, which can brighten a weak or forbidden transition, though not one that parity forbids, and can shrink the spread between polarisations.", "The onsets share the error of HSE06's gap. In our tests on 44 magnetic insulators of 3d metals, HSE06 missed the measured gap, mostly an edge of absorption, by 0.7 eV on average, and was usually too wide.", "The remaining notes are on the crystal's structure and ground state.", "In our tests on oxides, the gap in r²SCAN with a U missed measured ones by 0.5 eV on average, and was about as often too wide as too narrow.", "r²SCAN+U can choose the wrong magnetic order, or give one to a crystal that really has none."], "caution": "Some of these results are doubtful; see the notes after them.", "structure": {"cell": {"a": 5.421, "b": 8.6, "c": 5.264, "beta": 113.22}, "sites": [["Li", "2a", 0, 0, 0], ["Li", "2a", 0, 0.3803, 0], ["Li", "2b", 0, 0.8524, 0.5], ["Mn", "2b", 0, 0.5271, 0.5], ["Te", "2b", 0, 0.1833, 0.5], ["O", "4c", 0.2011, 0.3587, 0.7273], ["O", "4c", 0.2227, 0.0289, 0.736], ["O", "4c", 0.2335, 0.183, 0.2997]], "relaxed_in": "r²SCAN+U (U = 1.7 eV on Mn)", "starting_structure": "a calculated one from the Open Quantum Materials Database"}, "values": {"refractive_index_at_long_wavelengths": 1.86, "electronic_permittivity": 3.44, "refractive_index_at_589_nm": 1.89, "refractive_index_at_589_nm_by_polarisation": {"at 3° from c": 1.79, "nearly perpendicular to the bc plane": 1.89, "along b": 1.99}, "birefringence_at_long_wavelengths": 0.178, "birefringence_at_589_nm": 0.199, "abbe_number": 32, "onset_of_direct_absorption_at_1_per_μm_eV": 3.6, "onset_above_band_gap_eV": 0.02, "onset_of_direct_absorption_at_10_per_μm_eV": 4.65, "direct_absorption_at_589_nm_per_μm": 0, "efficiency_of_an_ideal_solar_cell_0.5_μm_thick_by_direct_absorption_percent": 0.7}, "ground_state": {"method": "r²SCAN+U", "program": "dft", "energy_above_hull_meV_per_atom": 18, "magnetic_order": "antiferromagnetic"}, "notes_on_the_results": {"notes": ["Every transition is moved up by 1.55 eV, which makes the least direct gap 3.60 eV, as in HSE06. That is also its band gap, to within 0.02 eV.", "The transition across r²SCAN+U's least direct gap is weak: its Kane energy 2|p|²/m is 0.04 eV, as a mean over polarisations. No transition at that point up to 3.0 eV higher has a mean Kane energy of 1 eV.", "Some polarisation reaches 1 per μm at 3.60 eV, but from 3.86 to 4.59 eV none does, and only at 4.88 eV do they all. The first polarisation lies at 16° from a and the last at 29° from c, 21° apart. In between, the strongest absorption falls back to 0.00 per μm, at 4.03 eV.", "Up to 11 eV, the mean ε₂, smoothed by 0.1 eV, has peaks of 1.5 at 4.9 eV and 3.5 at 7.7 eV.", "A weaker band lies below the main absorption, and the onset at 1 per μm may be either's."]}, "run_times": {"this_property": ["HSE06 single point with band energies (22 atoms, 32 k-points, bands at 3 k-points, spin-polarised): 32 s on 16 vCPUs (AMD EPYC).", "r²SCAN+U single point with independent-particle optics (22 atoms, 256 k-points, 141 bands, k·p interpolation between the k-points, spin-polarised): 2.9 min on 16 vCPUs (Intel Xeon).", "r²SCAN+U single point with independent-particle optics (22 atoms, 256 k-points, 1 k-point for the optics, 40 empty bands, spin-polarised): 28 s on 16 vCPUs (AMD EPYC).", "Together these used 63 vCPU-minutes."]}}